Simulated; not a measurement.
{"formula": "Sr3Ni2CmO8", "space_group": "Amm2", "property": "band gap", "method": {"name": "HSE06, without phonons or spin–orbit coupling", "program": "dft"}, "notes": ["HSE06 exaggerates a metal's splitting of the spins, and can make a half-metal of one that really has no such gap, or no moments.", "The calculation keeps the crystal's symmetry, so it could miss a gap that needs orbitals or charges to order, or atoms to pair.", "The remaining notes are on the crystal's structure and ground state.", "Nearly all the compounds of Cm from which the hull is built are copies of like elements' compounds, so a missing competing phase is likelier than usual.", "r²SCAN+U can choose the wrong magnetic order, or give one to a crystal that really has none."], "caution": "Some of these results are doubtful; see the notes after them.", "structure": {"cell": {"a": 5.385, "b": 5.386, "c": 12.182}, "sites": [["Sr", "2a", 0, 0, 0], ["Sr", "2a", 0, 0, 0.2827], ["Sr", "2b", 0.5, 0, 0.4957], ["Ni", "2a", 0, 0, 0.6386], ["Ni", "2b", 0.5, 0, 0.1363], ["Cm", "2b", 0.5, 0, 0.7749], ["O", "2a", 0, 0, 0.4829], ["O", "2a", 0, 0, 0.7988], ["O", "2b", 0.5, 0, 0.2956], ["O", "2b", 0.5, 0, 0.9708], ["O", "8f", 0.257, 0.2425, 0.6448]], "relaxed_in": "r²SCAN+U (U = 2.4 eV on Ni)", "starting_structure": "a guess, made by putting other elements into another crystal's structure, with its cell estimated from like compounds, by learned potentials and a fit to DFT's volumes"}, "values": {"band_gap_eV": 0.0, "gap_of_one_spin_eV": 2.94, "sizes_of_the_largest_moments_within_atomic_spheres_μB": {"Cm": 6.47, "Ni": 0.93, "O": 0.14}}, "ground_state": {"method": "r²SCAN+U", "program": "dft", "energy_above_hull_meV_per_atom": 13, "band_gap_eV": 0.0, "band_gap_with_spin_orbit_eV": 0.0, "magnetic_order": "ferromagnetic"}, "notes_on_the_results": {"notes": ["It is a half-metal in HSE06: the minority spin has a gap of 2.94 eV, with the Fermi level about 1.1 eV above the gap's lower edge.", "In r²SCAN+U it is a half-metal too.", "The remaining notes are on the crystal's structure and ground state.", "The crystal comes out as a metal with its U, which suits insulators: a U favours moments, and an order of charges or orbitals that would open a gap can be missed.", "Spin–orbit coupling takes the ground state's density of states at the Fermi level from 0.11 to 0.23 per eV per atom."], "on_the_method": {"known_error": "In our tests HSE06 and r²SCAN disagreed on which magnets are half-metals, as on Co₂MnSi and Co₂FeSi, and we have no test of one spin's gap against measurement."}}, "run_times": {"this_property": ["HSE06 single point with band energies, 2 runs (14 atoms, 90 k-points, bands at 13 k-points, spin-polarised): 11 to 12 min each on 16 vCPUs (Intel Xeon).", "PBEsol+U single point, 7 runs (14 atoms, 3×3×3 k-mesh, spin-polarised): 19 to 98 s each on 4 vCPUs (Intel Xeon), summing to 4.7 min.", "PBEsol+U search for the lowest filling of the orbitals (14 atoms, 3×3×3 k-mesh, spin-polarised, light settings): 90 s on 4 vCPUs (Intel Xeon).", "Together these used 6.4 vCPU-hours."]}}